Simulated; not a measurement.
{"formula": "SrCu2Sn2", "space_group": "C2/m", "property": "vacancy", "of": {"defect": "Sr vacancy", "charge": 0}, "method": {"name": "r²SCAN supercell, relaxed in a fixed cell", "program": "dft", "known_error": "In 25 pure metals the vacancy's energy was 0.3 eV from the measured one on average and up to 1.1 eV off; no alloy or metallic compound was checked, and of magnetic compounds only two oxides, whose O vacancies were 0.3 and 0.9 eV too high."}, "notes": ["It is in a supercell of 50 atoms that repeats every 9.7 Å.", "In the compound the chemical potential of Sr is at most its element's, and wherever it is lower, the vacancy costs less by as much.", "The values leave out spin–orbit coupling."], "caution": "The crystal's structure or ground state is in some doubt; see the notes after the results.", "values": {"formation_energy_with_its_atom_put_in_its_element_eV": 3.38, "the_same_with_no_atom_moved_eV": 3.46, "element_as": "fcc Sr (space group Fm-3m, ferromagnetic in r²SCAN, unlike the real metal; the moments lower that metal by about 8 meV per Sr atom)", "change_of_net_moment_muB": 0.0}, "structure": {"cell": {"a": 11.261, "b": 4.305, "c": 4.846, "beta": 107.93}, "sites": [["Sr", "2a", 0, 0, 0], ["Cu", "4i", 0.2592, 0, 0.862], ["Sn", "4i", 0.3533, 0, 0.4262]], "relaxed_in": "r²SCAN", "starting_structure": "a calculated one from the Materials Project"}, "ground_state": {"method": "r²SCAN", "program": "dft", "energy_above_hull_meV_per_atom": 0, "magnetic_order": "none"}, "notes_on_the_results": {"notes": ["Relaxing moves the nearest atoms: 6 Cu by 0.01 Å inwards on average; 8 Sn by 0.02 Å inwards on average.", "A learned potential (PET-OMat) gave DFT its first guess, and found no other low minimum by pushing the atoms around this vacancy.", "The remaining notes are on the crystal's structure and ground state.", "Learned potentials relaxed some other structures of this formula and put them higher, and DFT didn't calculate them, so one may still be lower."]}, "run_times": {"this_property": ["The learned potential PET-OMat, relaxations of a supercell with a vacancy (49 atoms, 1 defect position): 28 s on 16 vCPUs (AMD EPYC).", "r²SCAN relaxation in a fixed cell, 2 runs (20 k-points, 4 steps): 39 s (50 atoms) and 63 s (49 atoms) on 16 vCPUs (Intel Xeon).", "r²SCAN single point, 5 runs: from 37 s (5 atoms, 1,200 k-points) to 3.4 min (49 atoms, 120 k-points) on 16 vCPUs (Intel Xeon), summing to 7.3 min.", "r²SCAN single point (5 atoms, 200 k-points): 12 s on 4 vCPUs (Intel Xeon).", "Together these used 2.5 vCPU-hours.", "Its runs, timed or not, include those on the perfect crystal, but not any shared ones behind its element's energy."]}}